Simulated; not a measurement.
{"formula": "La2RuCu3Ge4", "space_group": "P-4m2", "property": "magnetic ground state among collinear orders", "method": {"name": "r²SCAN", "program": "dft", "known_error": "On metals with no moment on V to Ni or in an f shell in our tests, it told rightly whether a magnet has a net moment or is an antiferromagnet in 4 of 7, gave moments to 7 of 18 that have no magnetic order, and made weak magnets' moments several times too large. Its competing phases and elements may have used any of our builds. Put on one zero, their energies agreed within 0.13 meV per atom in nine of ten, but about one magnetic run in fifty ended in another state."}, "notes": ["The moments are spins alone, and a site's is that within a sphere whose radius is about 0.4 of its atom's shortest bond."], "caution": "Some of these results are doubtful; see the notes after them.", "structure": {"cell": {"a": 4.243, "c": 10.107}, "sites": [["La", "2g", 0, 0.5, 0.2526], ["Ru", "1a", 0, 0, 0], ["Cu", "1b", 0.5, 0.5, 0], ["Cu", "2g", 0, 0.5, 0.6265], ["Ge", "1c", 0.5, 0.5, 0.5], ["Ge", "1d", 0, 0, 0.5], ["Ge", "2g", 0, 0.5, 0.8717]], "relaxed_in": "r²SCAN", "starting_structure": "a calculated one from the Alexandria database"}, "values": {"magnetic_order": "antiferromagnetic", "kind_of_order_is_decided_in_this_method": true, "net_moment_μB_per_formula_unit": 0.0, "site_moments_μB": {"Ru": [0.58, -0.58]}, "list_of_orders": [{"order": "the ground state's order (spins opposed in all of the Ru–Ru pairs at 4.24 Å and all at 10.11 Å)", "energy_meV_per_magnetic_atom": -20}, {"order": "spins opposed in all of the Ru–Ru pairs at 4.24 Å and none at 10.11 Å", "energy_meV_per_magnetic_atom": -13.0}, {"order": "no moments", "energy_meV_per_magnetic_atom": 0}]}, "ground_state": {"method": "r²SCAN", "program": "dft", "energy_above_hull_meV_per_atom": 88}, "notes_on_the_results": {"notes": ["By their coarse meshes of k-points, the list's energies can be several meV off.", "Spins are opposed in all of the Ru–Ru pairs at 4.24 Å and in none at 6.00 Å. The spins form alternating (111) layers, 2.9 Å apart. Only some starts reach its moments, and DFT often gives such a metal moments that the real one lacks, so this one's may not be real.", "This is the lowest state found from nine collinear starts. The list's distances and energies, per Ru, are from rougher runs with fewer k-points, on the structure relaxed from parallel spins. With the full k-points, and relaxed only where that promised a gain, this state lies 17.0 meV per Ru below the state without moments. Relaxing this order promised next to no gain, so its structure is the one to which the parallel start relaxed.", "The ground state leaves out spin–orbit coupling, which is strong on Ru, and can change or remove the moments, and with them the order and any gap."]}}